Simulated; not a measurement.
{"formula": "Ca2GeS3", "space_group": "Immm", "property": "orbital make-up of the electronic states", "method": {"name": "r²SCAN, with Löwdin's projections of the states", "program": "our DFT code", "known_error": "In our tests on 61 crystals, our DFT code and VASP agreed within 0.05 eV on a centre and 1 point on a share nine times in ten, but another choice of orbitals often changes a share by 10 to 60% of itself, and typically moves a centre by 0.1 eV, or by 0.3 for an early metal's d and 0.7 for a metal's p."}, "notes": ["Our DFT code projects the states on free atoms' orbitals, made orthogonal by Löwdin's method, and our own script averages over energy, so counts and shares are approximate.", "A shell's centre is the mean energy of the middle 80% of its filled states, over all its element's atoms, and its marks are the means around their 10% and 90% points. Its count includes its share of the bonds, so a formally empty shell has one too.", "Energies are from the valence-band top, and states are counted down to −17 eV. A shell may have gaps between its marks, so its centre is a mean and needn't be a level. Weight in a distant band can pull a mark far out, and the centre too.", "The shares of the highest filled and the lowest empty state are means over any states that are degenerate with them. Those within 0.3 eV can differ, since a flatter band nearby can outweigh that state.", "The rest of the states lies in shells that aren't named, such as most elements' outer s, or in no orbital, as between the atoms. Most metals' empty p shells aren't projected on, so their neighbours' counts and shares take in part of that weight.", "The empty d shell of Ca is projected on for the shares, and not for the counts.", "The d shell of Ca is wide enough to take in part of the neighbours' states, so its weight in the filled states can be too high.", "The remaining notes are on the crystal's structure and ground state.", "The gap in r²SCAN is typically 20 to 30% too narrow, by our tests."], "values": {"filled_shells": {"Ge 4s": {"electrons_per_atom": 1.9, "centre_eV": -6.31, "lower_mark_eV": -10.0, "upper_mark_eV": -0.5}, "Ge 4p": {"electrons_per_atom": 1.8, "centre_eV": null, "lower_mark_eV": null, "upper_mark_eV": -2.1}, "S 3p": {"electrons_per_atom": 5.1, "centre_eV": -2.34, "lower_mark_eV": -4.0, "upper_mark_eV": -1.1}}, "shares_within_0.3_eV_of_the_valence_band_top_percent": {"S 3p": 54, "Ge 4s": 28, "Ca 3d": 12, "Ge 4p": 3, "the rest": 3}, "shares_within_0.3_eV_of_the_conduction_band_bottom_percent": {"Ge 4p": 82, "S 3p": 5, "Ca 3d": 1, "Ge 4s": 1, "the rest": 12}, "shares_of_the_highest_filled_state_percent": {"S 3p": 56, "Ge 4s": 30, "Ca 3d": 12, "the rest": 2}, "shares_of_the_lowest_empty_state_percent": {"Ge 4p": 86, "Ca 3d": 1, "the rest": 12}}, "structure": {"cell": {"a": 3.977, "b": 5.61, "c": 11.949}, "sites": [["Ca", "4i", 0, 0, 0.3341], ["Ge", "2a", 0, 0, 0], ["S", "2d", 0.5, 0, 0.5], ["S", "4j", 0.5, 0, 0.1624]], "relaxed_in": "r²SCAN", "starting_structure": "a calculated one from the Alexandria database"}, "ground_state": {"method": "r²SCAN", "program": "our DFT code", "energy_above_hull_meV_per_atom": 107, "magnetic_order": "none"}, "notes_on_the_results": {"notes": ["Part of Ge 4p lies far down, among the s bands, which pull its lower mark down to −12.2 eV, and can pull its centre too, which comes out at −4.28 eV, so neither is given as a value."]}, "run_times": {"this_property": ["Our DFT code, r²SCAN single point with density of states, 2 runs (6 atoms, 7×7×7 k-mesh, 15×15×15 k-mesh for the density of states): 9 to 15 s each on 16 vCPUs (AMD EPYC).", "Of these, the runs added for the analysis of the shells (methods run: r²SCAN) used 2.4 vCPU-minutes.", "Of these, the runs added for the analysis of the band edges (methods run: r²SCAN) used 4.0 vCPU-minutes.", "A calculation may also rest on runs that weren't added for it."]}}